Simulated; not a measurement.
{"formula": "CuInO2", "space_group": "P6_3/mmc", "property": "point defect", "of": {"defect": "Sn on In's site"}, "method": {"name": "HSE06 supercell at one k-point, with the atoms held where r²SCAN left them after a search in PBEsol, and corrected for its size", "program": "VASP 6.6.1, with our DFT code for the band gap and the permittivities, and pydefect 0.10.1 for the correction"}, "notes": ["Charges from +1 to −1 were calculated, in a supercell of 72 atoms whose images lie 9.9 Å apart. There, at one mean-value k-point, away from Γ, VASP relaxed nine defect structures with PBEsol, and then, with r²SCAN, the best at each charge that the defect held. A relaxation stops, often at its first step in the second functional, once it is predicted to gain under 4 meV more in the first or 8 meV in the second, and that gain is counted. One that runs out of steps may have up to 50 meV left. The size correction (after Kumagai and Oba) uses a static permittivity of 6.7 to 9.0 by axis.", "Only the nearest neighbours are listed, so longer bonds may be left out.", "A shallow level's depth isn't the hybrid's own, since the model takes its mass and permittivity from the study in r²SCAN.", "The remaining notes are on the crystal's structure and ground state.", "r²SCAN binds monovalent Cu in oxides too weakly against divalent Cu and the metal, by about 0.1 eV for each Cu atom in our test against measurement. So it makes Cu₂O unstable against CuO and Cu, though the real one is stable.", "r²SCAN puts Cu's and Ag's filled d levels too high, so such a compound's gap is typically 0.8 to 1.5 eV too narrow, and can close."], "caution": "Some of these results are doubtful; see the notes after them.", "structure": {"cell": {"a": 3.307, "c": 11.545}, "sites": [["Cu", "2c", "1/3", "2/3", 0.25], ["In", "2a", 0, 0, 0], ["O", "4f", "1/3", "2/3", 0.0916]], "relaxed_in": "r²SCAN", "starting_structure": "a calculated one from the Open Quantum Materials Database"}, "values": {"host_band_gap_eV": 1.68, "stable_charges": [1, 0], "transition_levels": [{"charges": "+1/0", "above_valence_band_eV": 1.58, "below_conduction_band_eV": 0.1, "kind": "shallow donor"}]}, "ground_state": {"method": "r²SCAN", "program": "our DFT code", "energy_above_hull_meV_per_atom": 21, "magnetic_order": "none"}, "notes_on_the_results": {"notes": ["VASP then ran HSE06 on two of the defect's structures and on the perfect cell, with the atoms held. Those are the states that were stable in r²SCAN or might become so, and the hybrid hasn't tested any other charge. The valence-band top is the perfect cell's highest level, moved by r²SCAN's step from its k-point to the true top, and the gap of 1.7 eV is HSE06's by our DFT code.", "As the Fermi level rises through the gap, the defect's charge goes from +1 to 0. (+1/0) is shallow: no deeper state of its electron was found, and a hydrogen-like model with a calculated band mass of 0.5 free-electron masses binds it by roughly 0.1 eV. No negative state was found to be stable in the gap.", "Counting from the valence-band top, the study from r²SCAN's energies, in the same gap, has (+1/0) shallow, about 0.1 eV from the conduction-band bottom by a hydrogen-like model.", "At a charge of +1, it has 6 O at 2.09 Å, where In had 6 O at 2.18 Å.", "At a charge of −1 the extra electrons spread widely from each of the search's usual starting structures that settled in PBEsol, whose conduction band lies too low. So three distorted starting structures were relaxed again at a k-point where that band lies 1.09 eV higher. None gave a settled structure with those electrons localised in the gap. A DX centre isn't ruled out."], "on_the_method": {"known_error": "Twenty donors' levels were 0.13 eV from measured ones on average, but the eight deeper than 0.1 eV were 0.3 off and the worst 1.2."}}, "run_times": {"this_property": ["Our DFT code, r²SCAN single point (8 atoms, 98 k-points): 5 s on 4 vCPUs (AMD EPYC).", "Our DFT code, HSE06 single point with band energies (8 atoms, 192 k-points, bands at 2 k-points): 37 s on 16 vCPUs (AMD EPYC).", "Our DFT code, r²SCAN single point with band energies (8 atoms, 243 k-points, bands at 4 k-points): 5 s on 4 vCPUs (AMD EPYC).", "Our DFT code, r²SCAN DFPT Γ-point phonons, permittivity and Born charges with their ground state (8 atoms, 300 k-points, further k-points of its own for the field's response): 36 s on 16 vCPUs (AMD EPYC).", "pydefect, finite-size charge corrections, 9 runs: 2 to 3 s each on 4 vCPUs, summing to 22 s.", "Its runs, timed or not, include those on the perfect crystal, and the semilocal search for the defect's structures."]}}